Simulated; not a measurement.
{"formula": "La7Ir4Pd", "space_group": "Cm", "property": "electric field gradients and quadrupole couplings", "method": {"name": "r²SCAN", "program": "our DFT code", "known_error": "These runs use's own PAW data, which differ from the ground state's."}, "notes": ["The gradients are for atoms at rest. Vzz is the tensor's principal value of largest size. A coupling is the size of eQVzz/h, for the isotope's tabulated quadrupole moment Q (Stone, IAEA, INDC(NDS)-0833, 2021). A site's number counts its element's sites in the structure's order.", "Spin–orbit coupling is left out, which can move the gradients at and beside Ir. In our tests it moved some heavy elements' by next to nothing, and Bi's in Bi₂Se₃ by over half."], "values": {"sites": {"La1": {"Vzz_1e21_V_per_m2": 7.31, "asymmetry": 0.05, "isotope": "139La", "quadrupole_coupling_size_MHz": 36.4, "highest_NQR_line_MHz": 7.8}, "La2": {"Vzz_1e21_V_per_m2": 7.68, "asymmetry": 0.15, "isotope": "139La", "quadrupole_coupling_size_MHz": 38.3, "highest_NQR_line_MHz": 8.18}, "La3": {"Vzz_1e21_V_per_m2": 5.55, "asymmetry": 0.19, "isotope": "139La", "quadrupole_coupling_size_MHz": 27.7, "highest_NQR_line_MHz": 5.9}, "La4": {"Vzz_1e21_V_per_m2": 8.12, "asymmetry": 0.32, "isotope": "139La", "quadrupole_coupling_size_MHz": 40.4, "highest_NQR_line_MHz": 8.58}, "La5": {"Vzz_1e21_V_per_m2": 7.4, "asymmetry": 0.21, "isotope": "139La", "quadrupole_coupling_size_MHz": 36.9, "highest_NQR_line_MHz": 7.86}, "La6": {"Vzz_1e21_V_per_m2": -2.13, "asymmetry": 0.15, "isotope": "139La", "quadrupole_coupling_size_MHz": 10.6, "highest_NQR_line_MHz": 2.27}, "La7": {"Vzz_1e21_V_per_m2": -4.87, "asymmetry": 0.11, "isotope": "139La", "quadrupole_coupling_size_MHz": 24.3, "highest_NQR_line_MHz": 5.19}, "Ir1": {"Vzz_1e21_V_per_m2": -25.3, "asymmetry": 0.25, "Vzz_axis": "at 79° to its shortest bond (to La)", "isotope": "191Ir", "quadrupole_coupling_size_MHz": 500, "highest_NQR_line_MHz": 252}, "Ir2": {"Vzz_1e21_V_per_m2": -9.79, "asymmetry": 0.57, "Vzz_axis": "at 84° to its shortest bond (to La)", "isotope": "191Ir", "quadrupole_coupling_size_MHz": 193, "highest_NQR_line_MHz": 102}, "Ir3": {"Vzz_1e21_V_per_m2": -8.12, "asymmetry": 0.07, "Vzz_axis": "towards a neighbouring La", "isotope": "191Ir", "quadrupole_coupling_size_MHz": 160, "highest_NQR_line_MHz": 80.2}, "Ir4": {"Vzz_1e21_V_per_m2": 6.14, "asymmetry": 0.19, "Vzz_axis": "at 29° to its shortest bond (to La)", "isotope": "191Ir", "quadrupole_coupling_size_MHz": 121, "highest_NQR_line_MHz": 60.9}, "Pd": {"Vzz_1e21_V_per_m2": 2.6, "asymmetry": 0.48, "isotope": "105Pd", "quadrupole_coupling_size_MHz": 41.4, "highest_NQR_line_MHz": 11.9}}}, "structure": {"cell": {"a": 13.873, "b": 4.094, "c": 12.374, "beta": 104.58}, "sites": [["La", "2a", 0, 0, 0], ["La", "2a", 0.0851, 0, 0.3038], ["La", "2a", 0.2203, 0, 0.8452], ["La", "2a", 0.3906, 0, 0.4018], ["La", "2a", 0.4806, 0, 0.709], ["La", "2a", 0.6928, 0, 0.5648], ["La", "2a", 0.7837, 0, 0.1385], ["Ir", "2a", 0.051, 0, 0.5631], ["Ir", "2a", 0.4382, 0, 0.1739], ["Ir", "2a", 0.6175, 0, 0.928], ["Ir", "2a", 0.7379, 0, 0.3531], ["Pd", "2a", 0.8505, 0, 0.7787]], "relaxed_in": "r²SCAN", "starting_structure": "a calculated one from the Alexandria database"}, "ground_state": {"method": "r²SCAN", "program": "our DFT code", "energy_above_hull_meV_per_atom": 29, "magnetic_order": "none"}, "notes_on_the_results": {"notes": ["By Löwdin's projections in our DFT code, Ir1's d orbitals hold 8.17 electrons, and dxy + dx²−y² − (dxz + dyz)/2 − dz² is −0.01, with z along the axis of Vzz; Ir2's d orbitals hold 8.19 electrons, and dxy + dx²−y² − (dxz + dyz)/2 − dz² is 0.00, with z along the axis of Vzz; Ir3's d orbitals hold 8.14 electrons, and dxy + dx²−y² − (dxz + dyz)/2 − dz² is +0.02, with z along the axis of Vzz. These counts move charge from anions to cations, so they compare only between sites with like neighbours, and to about 0.03 electron. A positive imbalance makes Vzz more positive, but uneven p orbitals, which aren't counted, often outweigh it.", "The gradient at Pd is what is left of large parts that cancel. In our repeats of gradients over 0.3 × 10²¹ V/m² that passed our other checks, our DFT code's and VASP's sizes differed by over a quarter at 3 of 36 sites of Pd.", "The gradient at Ir1, Ir2, Ir3 and Ir4 is less sure than the known error says.", "At La1, La2, La3, La4, La5, La6, La7 and Pd, a coarser mesh of k-points may change the gradient by up to a quarter, or by 0.04 × 10²¹ V/m² where it is small."]}, "run_times": {"this_property": ["Our DFT code, r²SCAN single point with electric field gradients (12 atoms, 640 k-points): 2.3 min on 16 vCPUs (Intel Xeon).", "Our DFT code, r²SCAN single point with electric field gradients on a coarser k-mesh as a check (12 atoms, 288 k-points): 6.6 min on 4 vCPUs (Intel Xeon).", "Our DFT code, r²SCAN single point (12 atoms, 288 k-points): 48 s on 16 vCPUs (AMD EPYC).", "Together these used 77 vCPU-minutes."]}}